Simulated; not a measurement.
{"film": "amorphous In–Ga–Zn oxide (In:Ga:Zn = 2:2:1)", "defect": "one added H", "method": "Plane-wave PAW DFT in VASP 6.6.1, with the potentials In_d, Ga_d_GW, Zn, O and H, at 450 eV, in a periodic amorphous cell of about 72 metal atoms, made self-consistent at the one k-point (¼, ¼, ¼). Each run begins with a rough one in PBEsol, which in a charged cell gives a BRMIX warning, as it starts from neutral atoms. Every run is a single point at a structure that r²SCAN relaxed in our DFT code, in a cell that a learned potential had quenched. A defect's structure is a minimum from a search about one site. It needn't be the lowest there, nor its charge the stable one. The cell has one defect for about 100 O, and a uniform background cancels any charge. Its O are matched to the perfect film's by the least movement, which also names any vacant site, and a distance from the defect is from the nearest of that site and its H. r²SCAN and LAK are meta-GGAs, and HSE06 is a screened hybrid. A shift is a core electron's binding energy, as XPS sees it, less its element's mean in the perfect cell. An initial-state shift has no hole, and is that of the depth of r²SCAN's 1s level, for the metals too. A shift with the hole comes from the cost in total energy of taking an electron from one atom's O 1s, In 3d, Ga 2p or Zn 2p shell and out of the cell, while the valence electrons relax, without spin, and the atoms and the other core electrons are held. That cost less the 1s level's depth is set against its mean over eight O, or two atoms of that metal, drawn at random from the perfect cell, and the difference is added to the initial-state shift. A defect's cell is aligned with the perfect one on the levels of the half of the atoms that lie furthest from the defect. The atoms described are any hydroxyl's O, the nearest metal to any H on metal and, where electrons are trapped, the nearby metal or pair of metals whose spheres gain most s electrons in r²SCAN. Beside an H, those must also match the metals that hold the electrons in our DFT code. If that leaves no O or no metal, the most changed one is added, which is that within 4 Å whose 1s level the defect moves most, up or down. In, Ga and Zn count as bonded to O within 2.65, 2.35 and 2.5 Å, and to H within 2.45, 2.2 and 2.25, and H to O within 1.3.", "film's_making": "The film is modelled by 8 cubic, periodic and stoichiometric cells of 168 atoms, with no surface and no hydrogen of their own. A learned potential cooled each from a melt, at 10 K/ps from 1,900 to 700 K, at no pressure. r²SCAN relaxed the cells to zero pressure, though a cube keeps a shear stress of about 1 GPa, and aged them: it put a vacancy (neutral, and +2) or a proton at each O, or a hydride beside each metal atom, relaxed, undid that and relaxed again, and kept any form that was over 0.04 eV lower with no O–O or metal–metal bond. A wider search can still find lower ones. A sputtered or ALD film isn't made so, and its structure may differ.", "known_errors": "An initial-state shift can have the wrong sign beside a defect: in our first 450 or so defects, r²SCAN's hole added 0.4 to 1.0 eV at a hydroxyl, and took 0.3 to 1.0 eV from a metal with trapped electrons, 0.2 ± 0.1 from a hydride's metal and 0.1 ± 0.2 from an O beside a vacancy. Beside a charged defect that was alone, with no free carriers, the shifts would be roughly 0.2 eV higher for each positive charge and lower for each negative one, which can be 100% of them, and that isn't added. The few drawn atoms leave the zero of the shifts with a hole unsure by about 0.04 eV, or 8% of a shift of 0.5 eV. In five defects' cells, a cutoff of 600 eV or four k-points moved r²SCAN's shifts by at most 0.01 eV, or 2% of their mean size. Between gases, such shifts were within about 5% of those of PySCF with all electrons, though each metal had only two or three gases. No larger cell was tried, and no second code has repeated a film.", "lab_check": "Against hydroxyls' measured O 1s shifts in eight crystalline hydroxides and oxyhydroxides, r²SCAN's were 14% (0.16 eV) off on average, mostly too small, which passes our bar of 25%. LAK's and HSE06's were 12% off. In amorphous InGaZnO₄, ZnGa₂O₄ and ZnAl₂O₄, seven separations of O 1s from a metal's line, less the same in that metal's own oxide, were 92% (0.23 eV) off in r²SCAN, which misses that bar, though the sources themselves scatter by 0.1 to 0.3 eV. The shifts of metal–metal bonds in GaSe and InSe had the right sign and were 33% too small, but are too few for a test. No shift at a vacancy or a hydride was checked.", "series": "XPS shifts: added H atoms in amorphous In–Ga–Zn oxide (In:Ga:Zn = 2:2:1)", "cell": {"name": "cell 4, site 142", "atoms_with_no_defect": "In28 Ga28 Zn14 O98", "side_Å": 13.07, "film's_density_g/cm³": 5.88}, "charge": "−1", "hydrogen_is": "a hydroxyl", "atoms_within_4_Å_of_the_defect_or_described_below,_by_their_numbers_in_this_cell,_xyz_in_Å": "H 168: 0.00 0.00 0.00; O 78: -0.62 0.72 -0.22; O 146: 0.89 -0.74 1.65; Ga 36: 0.12 2.13 0.81; O 82: 1.91 1.79 0.51; Ga 35: 0.29 -2.41 1.30; In 1: -2.50 0.20 -1.39; Zn 67: -0.92 -0.38 2.74; O 85: -1.81 -1.80 -1.64; O 81: -1.48 -2.02 1.81; O 86: 2.16 -0.19 -2.23; O 142: -0.41 1.72 2.57; In 3: 1.97 1.97 -1.78; O 94: 0.34 -3.31 -0.32; In 2: 2.90 -0.01 1.68; Ga 28: -0.31 -2.77 -2.03; O 75: -3.25 1.52 0.01; O 97: 3.36 -1.36 0.12; O 71: -1.75 0.99 -3.14; Zn 62: -0.53 2.46 -2.75; O 167: -0.62 3.75 0.34", "about_this_form": ["Its H is bonded as at charge +1, and metals nearby trap the two further electrons. Except in Ga-rich films with no In, such forms nearly always lie over their site's form at +1 in HSE06, even with the Fermi level at the conduction edge.", "The film doesn't go back once this defect is undone, so its changes include a lasting rearrangement."], "atoms": [{"line": "O 1s of atom 78", "is": "a hydroxyl's O", "neighbours_(and_how_many_O_each_metal_has)": "Ga at 1.90 Å (4 O), In at 2.26 Å (5 O); H at 0.975 Å", "from_the_defect_Å": 0.97, "in_the_perfect_film": "Ga at 1.88 Å (4 O), Zn at 1.96 Å (4 O), In at 2.06 Å (6 O)", "moved_from_there_Å": 2.77, "initial-state_shift_in_r²SCAN_eV": 0.31, "of_which_the_change_from_the_perfect_film_eV": 1.1, "shift_with_the_hole_eV": {"r²SCAN": 0.97, "LAK": 1.11, "HSE06": 0.96}}, {"line": "In 3d of atom 3", "is": "a metal with a share of the trapped electrons", "neighbours": "O at 2.21, 2.24, 2.30, 2.47 and 2.63 Å; nearest metal Zn at 2.73 Å", "from_the_defect_Å": 3.31, "in_the_perfect_film": "O at 2.06, 2.09, 2.11, 2.27, 2.39 and 2.39 Å; nearest metal Ga at 2.88 Å", "moved_from_there_Å": 0.4, "s_electrons_gained_in_r²SCAN": 0.17, "initial-state_shift_in_r²SCAN_eV": -0.04, "of_which_the_change_from_the_perfect_film_eV": 0.24, "shift_with_the_hole_eV": {"r²SCAN": -0.66, "LAK": -0.65, "HSE06": -0.76}}, {"line": "Zn 2p of atom 62", "is": "a metal with a share of the trapped electrons", "neighbours": "O at 1.95, 2.05 and 2.42 Å; nearest metal In at 2.73 Å", "from_the_defect_Å": 3.73, "in_the_perfect_film": "O at 1.92, 1.92, 1.96 and 2.17 Å; nearest metal Ga at 2.77 Å", "moved_from_there_Å": 0.89, "s_electrons_gained_in_r²SCAN": 0.07, "initial-state_shift_in_r²SCAN_eV": 0.49, "of_which_the_change_from_the_perfect_film_eV": 0.87, "shift_with_the_hole_eV": {"r²SCAN": -0.26, "LAK": -0.32, "HSE06": -0.3}}], "other_atoms_within_4_Å": {"columns": "the atom (and its neighbours), its distance from the defect in Å, its initial-state shift in r²SCAN, and the change in that from the perfect film, in eV", "rows": ["O 146 (InGaZn) 2.01 -0.53 0.27", "Ga 36 (4 O) 2.28 0.16 0.07", "O 82 (In2GaZn) 2.66 -0.12 -0.21", "Ga 35 (4 O) 2.76 0.16 0.15", "In 1 (5 O, was 4 O) 2.86 -0.36 -0.25", "Zn 67 (5 O) 2.91 0.10 0.47", "O 85 (In2Ga) 3.03 0.14 -0.12", "O 81 (Ga2Zn) 3.09 0.04 0.14", "O 86 (In2Ga) 3.12 -0.46 0.16", "O 142 (Ga3Zn, was Ga2Zn) 3.12 0.64 0.55", "O 94 (InGa2) 3.34 0.75 0.05", "In 2 (6 O) 3.35 -0.25 0.07", "Ga 28 (4 O) 3.45 0.46 0.03", "O 75 (In2Zn) 3.58 -0.66 -0.55", "O 97 (In3) 3.63 -0.59 0.04", "O 71 (In2Zn) 3.73 -0.54 0.12", "O 167 (In2Ga) 3.82 -0.01 -0.23"]}, "initial-state_shifts_in_r²SCAN_of_the_cell's_97_O_other_than_a_hydroxyl's": {"mean_change_from_the_perfect_film_of_the_11_within_4_Å_eV": 0.02, "greatest_eV": {"here": 0.92, "at_the_same_sites_in_the_perfect_film": 0.83}, "number_over_+0.8_eV": {"here": 1, "at_the_same_sites_in_the_perfect_film": 1}}, "rough_addition_to_the_shifts_beside_the_defect_if_it_were_alone,_with_no_background_or_free_carriers,_as_a_point_charge_in_the_film's_calculated_static_permittivity_eV": -0.21, "mean_seconds_for_one_hole_on_16_vCPUs,_with_the_last_two_starting_from_r²SCAN's_orbitals": {"the start in PBEsol": 224, "r²SCAN": 418, "LAK": 490, "HSE06": 2892}, "run_times": ["r²SCAN ground state, with core levels and field gradients, in VASP, 2 runs (168 to 169 atoms): 670 to 936 s each on 16 vCPUs (AMD EPYC).", "single points with a core hole in r²SCAN, then LAK, then HSE06, in VASP, 3 runs (169 atoms): 3,741 to 4,505 s each on 16 vCPUs (AMD EPYC, Intel Xeon).", "LAK ground state, with core levels and field gradients, in VASP (169 atoms): 760 s on 16 vCPUs (AMD EPYC).", "HSE06 ground state, with core levels and field gradients, in VASP (169 atoms): 3,327 s on 16 vCPUs (AMD EPYC)."]}